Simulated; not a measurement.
{"formula": "Cu2HgSiSe4", "space_group": "Pmn2_1", "property": "point defect", "of": {"defect": "interstitial H"}, "method": {"name": "HSE06 supercell at one k-point, with the atoms held where r²SCAN left them after a search in PBEsol, and corrected for its size", "program": "VASP 6.6.1, with our DFT code for the band gap and the permittivities, our DFT code for the step to the valence-band top, and pydefect 0.10.1 for the correction", "known_error": "Hydrogen's levels were 0.09 eV from measured ones on average in eight semiconductors. Any check of this hybrid's levels against measurement, here or in the notes, used r²SCAN's step from the supercell's highest filled level to the valence-band top. None was repeated with the hybrid's own step, which is used here. That step is calculated in our DFT code, and is taken to be the same in VASP."}, "notes": ["Only its likeliest places were calculated, so a lower one may have been missed. Only the nearest neighbours are listed, so longer bonds may be left out.", "The remaining notes are on the crystal's structure and ground state.", "The ground state's two gaps alone don't show whether spin–orbit coupling has inverted the bands.", "r²SCAN puts Cu's and Ag's filled d levels too high, so such a compound's gap is typically 0.6 to 1.1 eV too narrow, and can close."], "caution": "Some of these results are doubtful; see the notes after them.", "values": {"host_band_gap_eV": 1.05, "stable_charges": [1, -1], "transition_levels": [{"charges": "+1/-1", "above_valence_band_eV": 0.8, "below_conduction_band_eV": 0.25}]}, "structure": {"cell": {"a": 8.035, "b": 6.81, "c": 6.589}, "sites": [["Cu", "4b", 0.2517, 0.1738, 0], ["Hg", "2a", 0, 0.6493, 0.002], ["Si", "2a", 0, 0.3214, 0.4939], ["Se", "2a", 0, 0.2886, 0.8426], ["Se", "2a", 0, 0.6492, 0.4066], ["Se", "4b", 0.2268, 0.1574, 0.3642]], "relaxed_in": "r²SCAN", "starting_structure": "a calculated one from the Materials Project"}, "ground_state": {"method": "r²SCAN", "program": "our DFT code", "energy_above_hull_meV_per_atom": 0, "magnetic_order": "none"}, "notes_on_the_results": {"notes": ["Charges from +1 to −1 were calculated, in a supercell of 48 atoms whose images lie 9.5 Å apart. There, at one mean-value k-point, away from Γ, VASP relaxed twelve defect structures with PBEsol, and then, with r²SCAN, the best at each charge that the defect held. A relaxation stops, often at its first step in the second functional, once it is predicted to gain under 4 meV more in the first or 8 meV in the second, and that gain is counted. One that runs out of steps may have up to 50 meV left. The size correction (after Kumagai and Oba) uses a static permittivity of 11.8 to 17.4 by axis, from our DFT code's perturbation theory with r²SCAN. That functional gives this crystal a direct gap of only 0.30 eV, so the permittivity is a rough one, from a coarse k-mesh that avoids the points of high symmetry.", "VASP then ran HSE06 on two of the defect's structures and on the perfect cell, with the atoms held. Those are the states that were stable in r²SCAN or might become so, and the hybrid hasn't tested any other charge. The valence-band top is the perfect cell's highest level, moved by HSE06's own step from its k-point to the true top, and the gap of 1.0 eV is HSE06's by our DFT code. These values leave out spin–orbit coupling, which narrows the ground state's gap by 0.02 eV. The step from the perfect cell's highest filled level to the valence-band top is 0.25 eV, by two HSE06 runs in our DFT code on r²SCAN's structures: the perfect supercell at its one k-point, and the crystal's own cell on a k-mesh. Having only one k-point shifts that level, usually downwards through the exact exchange, and counting the step from it cancels that error.", "As the Fermi level rises through the gap, the defect's charge goes from +1 to −1. (+1/−1) lies 0.80 eV above the valence-band top and 0.25 eV below the conduction-band bottom. It takes more than one electron at once (negative U), and there the charge 0 lies 0.24 eV higher by a hydrogen-like estimate.", "Counting from the valence-band top, the study from r²SCAN's energies, in the same gap, has (+1/−1) at 0.77 eV.", "At a charge of +1, it has 1 Se at 1.53 Å. At a charge of −1, it has 1 Si at 1.51 Å, and one Si atom has moved 0.7 Å towards it."]}, "run_times": {"this_property": ["Our DFT code, HSE06 single point with band energies (16 atoms, 54 k-points, bands at 1 k-point): 3.5 min on 16 vCPUs (AMD EPYC).", "Our DFT code, r²SCAN single point with band energies (16 atoms, 54 k-points, bands at 4 k-points): 27 s on 4 vCPUs (AMD EPYC).", "Our DFT code, r²SCAN DFPT permittivity and Born charges with their ground state (16 atoms, 36 k-points): 6.0 min on 16 vCPUs (AMD EPYC).", "Our DFT code, r²SCAN DFPT Γ-point phonons with their ground state (16 atoms, 36 k-points): 62 min on 16 vCPUs (AMD EPYC).", "pydefect, finite-size charge corrections, 14 runs: 2 to 3 s each on 4 vCPUs, summing to 33 s.", "Our DFT code, HSE06 single point of the perfect supercell for the step to the valence-band top (48 atoms, 1 k-point): 20 s on 16 vCPUs (Intel Xeon).", "Our DFT code, HSE06 single point with band edges for the step to the valence-band top (16 atoms, 48 k-points): 28 s on 16 vCPUs (Intel Xeon).", "Its runs, timed or not, include those on the perfect crystal, and the semilocal search for the defect's structures."]}}